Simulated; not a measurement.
{"formula": "LiCeClF4", "space_group": "C2/m", "property": "electric field gradients and quadrupole couplings", "method": {"name": "r²SCAN", "program": "dft", "known_error": "In our tests on 74 crystals, 83 quadrupole couplings of various elements lay typically 10% from the measured ones, and within 25% four times in five, though small ones can be far off."}, "notes": ["The gradients are for atoms at rest. Vzz is the tensor's principal value of largest size. A coupling is the size of eQVzz/h, for the isotope's tabulated quadrupole moment Q (Stone, IAEA, INDC(NDS)-0833, 2021). A site's number counts its element's sites in the structure's order.", "Spin–orbit coupling is left out, which can move the gradients at and beside Ce. In our tests it moved some heavy elements' by next to nothing, and Bi's in Bi₂Se₃ by over half.", "The remaining notes are on the crystal's structure and ground state.", "The gap of a halide in r²SCAN is typically 25 to 35% too narrow, by our tests."], "caution": "Some of these results are doubtful; see the notes after them.", "structure": {"cell": {"a": 10.286, "b": 7.105, "c": 6.9, "beta": 107.43}, "sites": [["Li", "4i", 0.1345, 0, 0.2829], ["Ce", "4i", 0.2664, 0, 0.8795], ["Cl", "4i", 0.4887, 0, 0.2288], ["F", "4i", 0.052, 0, 0.8031], ["F", "4i", 0.2115, 0, 0.558], ["F", "8j", 0.2041, 0.1875, 0.1413]], "relaxed_in": "r²SCAN", "starting_structure": "a calculated one from the Alexandria database"}, "values": {"sites": {"Li": {"Vzz_1e21_V_per_m2": 0.09, "asymmetry": 0.65, "isotope": "7Li", "quadrupole_coupling_size_MHz": 0.087, "highest_NQR_line_MHz": 0.047}, "Ce": {"Vzz_1e21_V_per_m2": -4.08, "asymmetry": 1.0}, "Cl": {"Vzz_1e21_V_per_m2": -4.21, "asymmetry": 0.86, "Vzz_axis": "along b", "isotope": "35Cl", "quadrupole_coupling_size_MHz": 8.32, "highest_NQR_line_MHz": 4.64}, "F1": {"Vzz_1e21_V_per_m2": 4.79, "asymmetry": 0.41}, "F2": {"Vzz_1e21_V_per_m2": 4.29, "asymmetry": 0.5}, "F3": {"Vzz_1e21_V_per_m2": -3.62, "asymmetry": 0.79}}}, "ground_state": {"method": "r²SCAN", "program": "dft", "energy_above_hull_meV_per_atom": 6, "magnetic_order": "none"}, "notes_on_the_results": {"notes": ["By Löwdin's projections, Cl's p orbital along the axis of Vzz holds 1.85 electrons, and the two across it 1.75 each on average. These counts move charge from anions to cations, so they compare only between sites with like neighbours, and to about 0.03 electron. In our tests an imbalance of under 0.2 electron followed the gradient poorly.", "Where the asymmetry is near 1, Vzz's sign and axis say little."]}, "run_times": {"this_property": ["r²SCAN single point with electric field gradients (14 atoms, 180 k-points): 24 s on 16 vCPUs (Intel Xeon).", "r²SCAN single point (14 atoms, 180 k-points): 26 s on 16 vCPUs (Intel Xeon).", "Together these used 13 vCPU-minutes."]}}